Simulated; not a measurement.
{"step": "TiCpCl* → TiCl* + (Cp)*", "abbreviations": {"Cp": "cyclopentadienyl, C5H5"}, "face": "C54-TiSi₂(131)", "about": "Part of a network of reactions for the thermal atomic layer deposition of TiSi2 on itself. The slab was cut from the crystal at rev-vdW-DF2's lattice (a = 4.805, b = 8.267, c = 8.541 Å), and is 7.5 Å thick, with its lowest 50% of atoms held and Si and Ti outermost. In rev-vdW-DF2 its surface energy is 10% above that of the lowest face that was tried, (111), at chemical potentials midway between those of the film's equilibria with its two neighbouring solids. In rev-vdW-DF2's tests of this slab with Cl, CO and an adatom, a finer k-mesh than the energies' moved an energy of adsorption by up to 0.01 eV (0.8%), a wider cell (where the site was the same) by 0.008 eV (0.5%), and more held layers by 0.01 eV (0.7%), where the percentages are of those energies' mean size. By rev-vdW-DF2's static energies this ending would take up more Si even at the film's Si-poor limit, so a lone fragment here binds to a face that would probably be partly covered. The film is taken to be this form of the crystal, though it may grow in another, or be amorphous.", "method": "Plane-wave PAW DFT in our DFT code. rev-vdW-DF2 made the structures and vibrations, from starts that learned potentials proposed, and r²SCAN+rVV10, optB88-vdW and RPBE are single points on those structures. optB88-vdW is close kin to rev-vdW-DF2, so their agreement shows little, and RPBE has no dispersion, so it binds large fragments too weakly. A star marks what is adsorbed. Each fragment is alone in its cell on a clean face, where a film that grows is crowded and rough. Energies are electronic, with no zero-point energy unless they say so. The slab is Ti24Si48, with its lowest 36 atoms held, in a cell of 1.11 nm² by 25 Å, with a dipole correction. Its k-mesh is 2×2 shifted for structures and 3×3 shifted for energies, which are extrapolated from a Gaussian smearing of 0.2 eV. Each energy had a search for lower electronic states. rev-vdW-DF2's also tested for a magnet, and the other methods have spin only where it found one. Wavenumbers are with the slab held still, so by the reduced mass the stretch of a bond to one of its atoms is too low, by up to about half where that atom is much the lighter. Reactants and products are each at their lowest found, and apart, from runs that aren't among those timed here. Atoms count as bonded within 1.22 times the sum of their covalent radii plus 0.1 Å, and hollows of different stacking aren't told apart.", "search": "The learned potential PET-MAD began 32 scans, and refined the lowest, which it also tried at 24 other places. Another learned potential climbed from 32 copies of the lowest tops. DFT tried 2 of the lowest paths, and a lower one may exist. Moves between sites and conformers are taken to be faster than the step. One calculator jumped between all these structures, which is the likely cause of any warning on its trajectory's energy.", "known_errors": ["Against 15 barriers of small molecules on Ru, Rh, Ir and NiAl, derived from measurements (three are those of functionals that match molecular beams, one of them RPBE), the mean absolute error was 0.41 eV (46% of the mean size) in rev-vdW-DF2, 0.50 (55%) in r²SCAN+rVV10, 0.35 (39%) in optB88-vdW and 0.16 (18%) in RPBE. On average rev-vdW-DF2 put the 7 from the gas 0.56 eV (77%) too low, the 5 splittings on the surface 0.29 eV (31%) too low and the 3 recombinations 0.28 eV (22%) too high. In rev-vdW-DF2, 29 differences between them of over 0.2 eV (0.87 on average) were 58% off, and 86% had the right sign. So rev-vdW-DF2 missed our pass mark (0.2 eV and 25%, with differences under 50% off and 85% right in sign). RPBE met it. Trends between faces are barely tested. No measured case had a halogen, a precursor or a large ligand, or was on Mo or a silicide.", "In all 26 whole reactions that were checked against tabulated enthalpies (of metal halides, carbonyls and RuO₄), all four methods put the way from the gaseous precursor to the film too far uphill, by a mean 1.6 to 1.9 eV a molecule (47% to 57% of the mean size). Their spread doesn't show this error, and how it's shared among the steps is unknown.", "A random 162 steps were searched again on PET-MAD alone, about three times as hard and from another seed. In rev-vdW-DF2 its top was over 0.1 eV lower (about 14% of a typical barrier) in 24, and that much higher in 11. Only 10 of the lower ones were converged saddles that lead to the products, and those were at most 0.5 eV lower.", "As a test of the program alone, VASP made r²SCAN+rVV10 single points on the same structures for 1099 steps of smaller fragments without spin. Its barriers differed from our DFT code's by a mean 0.004 eV (0.6% of their mean size), and by at most 0.03."], "outcome": "The top is a saddle that was converged on DFT's forces, with a negative curvature along its mode. DFT relaxations from its two sides gave the structures before and after it. Those could stop at 0.05 eV/Å, so either may be a shelf and no true minimum. It's the highest point of a path of several stages, not all of which DFT followed. The Ti–C distance is already 2.77 Å in the minimum before this saddle, which is past what counts as a bond. DFT also followed that first stretch, and its top lies 0.41 eV lower in rev-vdW-DF2.", "top_above_the_reactants_eV": {"rev-vdW-DF2": 1.36, "r²SCAN+rVV10": 1.42, "optB88-vdW": 1.27, "RPBE": 1.52, "range": "0.25 eV, 18% of their mean size (0.15 eV without RPBE)"}, "reaction_energy_eV": {"rev-vdW-DF2": 0.82, "r²SCAN+rVV10": 0.96, "optB88-vdW": 0.83, "RPBE": 0.9, "range": "0.14 eV, 16% of their mean size (0.14 eV without RPBE)", "signs": "agree"}, "rates": {"about": "By transition-state theory, at kT/h over the highest in free energy of the top and the two sides, with no tunnelling, diffusion or count of equivalent paths. Where two fragments meet, a constant is per site, and is to be multiplied by both coverages. The adsorbate's atoms vibrate harmonically on a rigid slab, with imaginary modes and those under 50 cm⁻¹ raised to that, which understates the entropy of what is loosely bound.", "°C": [200, 300, 400], "forward": {"rev-vdW-DF2_zero_point_change_to_the_top_eV": 0.0, "rev-vdW-DF2_prefactor_over_the_top_at_300_°C_per_s": "2.3e+12", "log10_rate_constant_per_s": {"rev-vdW-DF2": [-2.2, 0.4, 2.2], "r²SCAN+rVV10": [-2.8, -0.1, 1.8], "optB88-vdW": [-1.2, 1.2, 2.9], "RPBE": [-3.9, -1.0, 1.0], "range": [2.7, 2.2, 1.9], "range_without_RPBE": [1.6, 1.3, 1.1]}}, "backward": {"rev-vdW-DF2_zero_point_change_to_the_top_eV": -0.01, "rev-vdW-DF2_prefactor_over_the_top_at_300_°C_per_s": "1.7e+12", "log10_rate_constant_per_s": {"rev-vdW-DF2": [6.5, 7.5, 8.2], "r²SCAN+rVV10": [7.5, 8.3, 8.9], "optB88-vdW": [7.7, 8.5, 9.1], "RPBE": [5.7, 6.9, 7.7], "range": [2.0, 1.6, 1.4], "range_without_RPBE": [1.2, 1.0, 0.9]}}}, "in_rev-vdW-DF2": {"apart": {"TiCpCl*": "Ti to 3 Si and 2 Ti; C to 1 Ti; H to 1 Ti; Cl to 1 Ti", "TiCl*": "Ti to 4 Si and 2 Ti; Cl to 1 Ti", "(Cp)*": "C to 1 Ti (×5)"}, "along_the_path": {"before": {"eV_against_the_top_on_the_structures_mesh": -0.45, "parting_Ti1–C8_Å": 2.77, "bonded": "Ti to 4 Si and 3 Ti; C to 1 Ti (×5); Cl to 1 Ti"}, "top": {"eV_against_the_top_on_the_structures_mesh": 0.0, "parting_Ti1–C8_Å": 3.46, "bonded": "Ti to 4 Si and 2 Ti; C to 1 Ti (×5); Cl to 1 Ti"}, "after": {"eV_against_the_top_on_the_structures_mesh": -0.47, "parting_Ti1–C8_Å": 3.96, "bonded": "Ti to 4 Si and 2 Ti; C to 1 Ti (×5); Cl to 1 Ti"}}, "at_the_top": {"bonds_to_the_slab_Å": {"Ti1–Si(s)": [2.35, 2.51, 2.84, 3.07], "Ti1–Ti(s)": [2.9, 3.18], "C2–Ti(s)": [2.42], "C4–Ti(s)": [2.39], "C6–Ti(s)": [2.39], "C8–Ti(s)": [2.42], "C10–Ti(s)": [2.41], "Cl12–Ti(s)": [2.45]}, "own_bonds_Å": {"C2–C4": 1.42, "C4–C6": 1.42, "C6–C8": 1.42, "C2–C10": 1.42, "C8–C10": 1.42, "Ti1–Cl12": 2.42}, "bader_charge_e": 0.01, "bader_charges_e": {"Ti1": 1.18, "C2": -0.14, "C4": -0.14, "C6": -0.14, "C8": -0.14, "C10": -0.14, "Cl12": -0.69}, "work_function_eV": {"clean": 4.38, "with_it": 4.25}, "d_band_centre_of_the_bonded_atoms_when_clean_eV": 1.04, "largest_move_of_a_slab_atom_Å": 1.15, "wavenumbers_cm-1": "57 72 90 102 118 133 185 232 249 281 291 311 584 589 770 786 798 817 820 867 882 990 994 1036 1047 1113 1235 1350 1355 1408 1414 3108 3130 3140 3146 3153", "structure_Å": "Ti1 0.00 0.00 0.90; C2 5.08 -0.07 2.45; H3 5.91 -0.77 2.52; C4 5.19 1.35 2.37; H5 6.11 1.92 2.37; C6 3.87 1.89 2.40; H7 3.62 2.94 2.43; C8 2.97 0.80 2.50; H9 1.89 0.89 2.66; C10 3.71 -0.41 2.49; H11 3.29 -1.42 2.58; Cl12 0.43 -1.88 2.36; Ti(s) -2.64 0.90 -0.62; Si(s) -0.85 -0.86 -1.11; Si(s) -2.65 -1.49 0.45; Si(s) 1.46 1.77 -0.10; Ti(s) 0.51 -2.72 0.06; Si(s) -0.91 2.58 0.13; Ti(s) 4.09 0.65 0.36"}}, "doubts": ["Some of these results are doubtful; see the notes after them."], "notes_on_the_results": {"doubts": ["On a rigid slab the saddle has no imaginary mode, so its lowest one is left out of the rates.", "The top moves an atom of the slab by 1.15 Å, so it doesn't simply lie on the face as that was cut."]}, "run_times": ["a search for a fragment's poses with the learned potential PET-MAD (84 atoms): 700 s on 16 vCPUs (AMD EPYC).", "a search for a step's saddles with the learned potential PET-MAD (84 atoms): 1,872 s on 16 vCPUs (Intel Xeon).", "rev-vdW-DF2 search for a saddle and its ends in our DFT code, with the learned potential PET-MAD choosing the steps, 2 runs (84 atoms): 722 to 1,005 s each on 16 vCPUs (Intel Xeon).", "rev-vdW-DF2 relaxation of a slab in our DFT code (72 atoms): 31 s on 16 vCPUs (AMD EPYC).", "rev-vdW-DF2 single point on a slab in our DFT code, with a search for lower electronic states, 3 runs (72 to 84 atoms): 14 to 344 s each on 16 vCPUs (AMD EPYC).", "r²SCAN+rVV10 single point on a slab in our DFT code, with a search for lower electronic states, 2 runs (72 to 84 atoms): 104 to 197 s each on 16 vCPUs (AMD EPYC, Intel Xeon).", "optB88-vdW single point on a slab in our DFT code, with a search for lower electronic states, 2 runs (72 to 84 atoms): 31 to 48 s each on 16 vCPUs (AMD EPYC).", "RPBE single point on a slab in our DFT code, with a search for lower electronic states, 2 runs (72 to 84 atoms): 27 to 40 s each on 16 vCPUs (AMD EPYC, Intel Xeon).", "searches for saddles and their ends with a learned potential, and not DFT (84 atoms): 33 s on one shared H100.", "rev-vdW-DF2 force constants of an adsorbate by finite differences in our DFT code, 2 runs (84 atoms): 415 to 798 s each on 16 vCPUs (AMD EPYC, Intel Xeon)."]}